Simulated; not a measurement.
{"formula": "AgHg2GaS4", "space_group": "I-42m", "property": "large polarons", "method": {"name": "r²SCAN, by Fröhlich's model and Feynman's solution of it, from the band masses, the Born charges and the vibrations at Γ", "program": "dft", "known_error": "In our tests on six simple semiconductors and halides, the electrons' coupling lay within 20% of the value that follows from measurements in five (listed by Devreese, arXiv:cond-mat/0004497) and was half of it in CuCl (whose measured phonon we took from memory), and holes, edges of d or f bands and compounds of Pb, Bi or Po weren't tested."}, "notes": ["Spin–orbit coupling is left out. Where the edge is made of the p, d or f levels of Hg, it can change a mass severalfold, and the other values change with the mass.", "Masses are in electron masses, at the polar phonons' energy from each band edge, and α is the Fröhlich coupling. The model leaves out short-range forces, which can trap a carrier whatever its α.", "The remaining notes are on the crystal's structure and ground state.", "r²SCAN puts Cu's and Ag's filled d levels too high, so such a compound's gap is typically 0.6 to 1.1 eV too narrow, and can close."], "caution": "Some of these results are doubtful; see the notes after them.", "values": {"electron_frohlich_coupling": null, "electron_polaron_binding_meV": null, "electron_polaron_mass_m_e": null, "hole_frohlich_coupling": null, "hole_polaron_binding_meV": null, "hole_polaron_mass_m_e": null, "mean_longitudinal_polar_phonon_meV": null}, "structure": {"cell": {"a": 5.841, "c": 11.124}, "sites": [["Ag", "2a", 0, 0, 0], ["Hg", "4d", 0, 0.5, 0.25], ["Ga", "2b", 0, 0, 0.5], ["S", "8i", 0.2304, 0.2304, 0.3856]], "relaxed_in": "r²SCAN", "starting_structure": "a calculated one, made by putting other elements into a structure from the Materials Project or the Crystallography Open Database and relaxing it with the learned potential PET-OMat"}, "ground_state": {"method": "r²SCAN", "program": "dft", "energy_above_hull_meV_per_atom": 18, "magnetic_order": "none"}, "notes_on_the_results": {"notes": ["A polar vibration is so soft that the coupling depends on small errors in the forces. The lowest polar one lies at 24 cm⁻¹, and its kinetic energy is 46% Ag, 39% Hg and 12% S. Adding (2.5 meV)² to the square of each vibration's energy changes the coupling by more than our limit of 8%.", "ε∞ is 7.98 and ε₀ is 17.6, and 1/ε∞ − 1/ε₀, as a mean over directions, is 0.0680. The longitudinal polar modes that screen most lie between 3 and 43 meV. One mean stands for them only roughly. Of all this, only ε∞ counts as a value.", "Electrons, at Γ: the conductivity mass is 0.086, and α uses ⟨√m⟩² = 0.086. Summed over the polar modes, α is 0.58, and with a mean phonon of 19 meV the length √(ħ/2mω) is 48.0 Å. The polaron is bound by 11.3 meV, and its mass is 0.095. None of these numbers for the electrons counts as a value, since they rest on that soft vibration.", "Holes, at Γ: the conductivity mass is 0.47, and α uses ⟨√m⟩² = 1.0. Summed over the polar modes, α is 2.15, and with a mean phonon of 18 meV the length √(ħ/2mω) is 14.5 Å. The polaron is bound by 40.2 meV, and its mass is 1.9. With the band's anisotropy, the coupling is taken to add to the polaron's mass as α = 5.05 would in a round band. By direction and band, the masses run from about 0.094 to 6.4 or more, so one mass stands for them only roughly. None of these numbers for the holes counts as a value, since they rest on that soft vibration.", "With so narrow a calculated gap, ε∞ and a light band's mass can be far off, and the polarons' values with them."]}, "run_times": {"this_property": ["r²SCAN DFPT Γ-point phonons, permittivity and Born charges with their ground state (8 atoms, 200 k-points, further k-points of its own for the field's response): 49 s on 16 vCPUs (AMD EPYC).", "r²SCAN DFPT Γ-point phonons with their ground state (8 atoms, 800 k-points): 81 s on 16 vCPUs (AMD EPYC).", "r²SCAN single point with band energies, 3 runs (8 atoms, 147 k-points): from 8 s (bands at 11 k-points) to 14 s (bands at 49 k-points) on 4 vCPUs (AMD EPYC), summing to 34 s.", "Together these used 37 vCPU-minutes."]}}